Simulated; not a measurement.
{"formula": "CsAuPb2", "space_group": "Cmcm", "property": "relaxed structure and formation energy", "method": {"name": "r²SCAN", "program": "dft", "known_error": "On alloys and other crystals with few anions or none in our tests, it missed measured formation enthalpies by 0.05 eV per atom and volumes by 1.5% on average. Its competing phases and elements may have used any of our builds. Put on one zero, their energies agreed within 0.13 meV per atom in nine of ten, but about one magnetic run in fifty ended in another state."}, "notes": ["The values with spin–orbit coupling rest on a further run, with no atom moved. All the others leave it out.", "The hull is built from a list of measured and predicted phases of these elements, in the same method. Most of those were relaxed by a learned potential and then loosely by DFT, which in a few left the potential's cell as it was.", "In our tests the cohesive energies of 22 transition metals missed by 0.4 eV per atom on average, and a compound carries its elements' errors in proportion.", "Without spin–orbit coupling, which lowers free atoms of Tl, Pb, Bi and Po, the cohesive energy is too high.", "The states at the Fermi level are averaged over about 0.1 eV.", "The formation energy is relative to bcc Cs, fcc Au and fcc Pb.", "Our list of phases has no other structure of this formula, so none was compared."], "values": {"formation_energy_eV_per_atom": -0.315, "energy_above_hull_meV_per_atom": 0, "cohesive_energy_eV_per_atom": 2.75, "band_gap_eV": 0.0, "states_at_fermi_level_per_eV_per_atom": 0.25, "unenhanced_sommerfeld_coefficient_mJ_per_K2_per_mol_of_atoms": 0.6, "density_g_per_cm3": 8.81, "volume_Å3_per_atom": 35.05, "magnetic_order": "none", "formation_energy_with_spin_orbit_eV_per_atom": -0.312, "band_gap_with_spin_orbit_eV": 0.0, "states_at_fermi_level_with_spin_orbit_per_eV_per_atom": 0.29, "dimensions_of_bonding": 3, "is_polar": false, "nearest_neighbours_Å": {"Au–Pb": 2.94, "Cs–Pb": 3.88}, "neighbours": {"Cs": "10 Pb (4 at 3.88, 4 at 4.22 and 2 at 4.46 Å), 3 Au (1 at 3.92 and 2 at 4.08 Å) and 4 Cs (2 at 4.36 and 2 at 4.64 Å)", "Au": "6 Pb (4 at 2.94 and 2 at 2.98 Å) and 3 Cs (1 at 3.92 and 2 at 4.08 Å)", "Pb": "3 Au (2 at 2.94 and 1 at 2.98 Å), 3 Pb (1 at 3.24 and 2 at 3.42 Å) and 4 Cs (2 at 3.88 and 2 at 4.22 Å) [1 more Cs at 4.46 Å]"}, "lowest_mixture_of_other_formulas": [{"formula": "CsAu2Pb2", "space_group": "C2/m", "share_of_atoms": 0.595, "formation_energy_eV_per_atom": -0.28, "structure_is_from": "OQMD"}, {"formula": "Cs4Pb9", "space_group": "P2_1/c", "share_of_atoms": 0.309, "formation_energy_eV_per_atom": -0.332, "structure_is_from": "the Materials Project"}, {"formula": "Cs3AuPb4", "space_group": "Pmmn", "share_of_atoms": 0.095, "formation_energy_eV_per_atom": -0.398, "structure_is_from": "the Materials Project"}], "energy_above_that_mixture_meV_per_atom": -7}, "structure": {"cell": {"a": 4.637, "b": 14.556, "c": 8.309}, "sites": [["Cs", "4c", 0, 0.0454, 0.25], ["Au", "4c", 0, 0.7764, 0.25], ["Pb", "8f", 0, 0.3306, 0.0552]], "relaxed_in": "r²SCAN", "before_relaxation": {"source": "a calculated one from the Alexandria database", "space_group": "Cmcm", "cell": {"a": 4.755, "b": 14.378, "c": 8.398}, "sites": [["Cs", "4c", 0, 0.0486, 0.25], ["Au", "4c", 0, 0.7785, 0.25], ["Pb", "8f", 0, 0.3326, 0.0568]]}}, "notes_on_the_results": {"notes": ["DFT reaches this structure both by itself and after a learned potential has taken the relaxation's first steps. No distortion of lower symmetry was looked for, except any that an order of spins or orbitals brings, so the crystal may be unstable against one.", "No moments survive from a start with parallel spins.", "Its electrons could fill whole bands, but these overlap the next by at least 1.85 eV."]}, "run_times": {"relaxation_and_ground_state": ["The learned potential PET-MAD, first guess at the structure, which DFT may not use (8 atoms): 17 s on 4 vCPUs (AMD EPYC).", "r²SCAN single point, 4 runs (8 atoms): from 10 s (144 k-points, light settings) to 16 s (144 k-points, spin-polarised, light settings) on 4 vCPUs (Intel Xeon), summing to 54 s.", "r²SCAN relaxation, 2 runs (8 atoms, 8 steps): 23 s (144 k-points) and 28 s (324 k-points) on 16 vCPUs (Intel Xeon).", "r²SCAN relaxation (8 atoms, 48 k-points, 8 steps): 25 s on 4 vCPUs (Intel Xeon).", "r²SCAN single point with band energies (8 atoms, 162 k-points, bands at 166 k-points): 10 s on 16 vCPUs (Intel Xeon).", "r²SCAN single point with density of states (8 atoms, 80 k-points, 640-point k-mesh for the density of states): 18 s on 16 vCPUs (Intel Xeon).", "r²SCAN+SOC single point with density of states (8 atoms, 80 k-points, 640-point k-mesh for the density of states): 42 s on 16 vCPUs (Intel Xeon).", "Together these used 39 vCPU-minutes."]}}